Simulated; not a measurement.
{"formula": "Ti2Pt2SnSi", "space_group": "Pm", "property": "point defect", "of": {"defect": "Si vacancy", "site": ["Si", "1a", 0.2455, 0, 0.243]}, "method": {"name": "HSE06 supercell at one k-point, with the atoms held where r²SCAN left them after a search in PBEsol, and corrected for its size", "program": "VASP 6.6.1, with our DFT code for the band gap and the permittivities, and pydefect 0.10.1 for the correction"}, "notes": ["Each charge's spin was chosen at a k-point that splits degenerate levels, and in PBEsol unless another came close there, so a higher one may be the true one.", "The remaining notes are on the crystal's structure and ground state.", "In an intermetallic compound, boride, carbide or silicide of a transition metal, the gap in r²SCAN can be too wide as well as too narrow.", "With spin–orbit coupling a gap in r²SCAN is usually too narrow, so it needn't be nearer the real one than the gap without."], "caution": "Some of these results are doubtful; see the notes after them.", "values": {"host_band_gap_eV": 1.43, "stable_charges": [2, 1, 0, -1, -2, -3, -4], "transition_levels": [{"charges": "+2/+1", "above_valence_band_eV": 0.19, "below_conduction_band_eV": 1.24}, {"charges": "+1/0", "above_valence_band_eV": 0.31, "below_conduction_band_eV": 1.12}, {"charges": "0/-1", "above_valence_band_eV": 0.63, "below_conduction_band_eV": 0.8}, {"charges": "-1/-2", "above_valence_band_eV": 0.89, "below_conduction_band_eV": 0.55}, {"charges": "-2/-3", "above_valence_band_eV": 1.04, "below_conduction_band_eV": 0.4}, {"charges": "-3/-4", "above_valence_band_eV": 1.26, "below_conduction_band_eV": 0.18}]}, "structure": {"cell": {"a": 10.441, "b": 4.257, "c": 10.469, "beta": 109.44}, "sites": [["Ti", "1a", 0, 0, 0], ["Ti", "1a", 0.2426, 0, 0.7536], ["Ti", "1a", 0.4903, 0, 0.4848], ["Ti", "1a", 0.751, 0, 0.2467], ["Ti", "1b", 0.1201, 0.5, 0.3632], ["Ti", "1b", 0.3687, 0.5, 0.1199], ["Ti", "1b", 0.627, 0.5, 0.8765], ["Ti", "1b", 0.8658, 0.5, 0.6202], ["Pt", "1a", 0.239, 0, 0.9987], ["Pt", "1a", 0.4962, 0, 0.7466], ["Pt", "1a", 0.7326, 0, 0.4838], ["Pt", "1a", 0.9999, 0, 0.2391], ["Pt", "1b", 0.1178, 0.5, 0.6361], ["Pt", "1b", 0.3673, 0.5, 0.357], ["Pt", "1b", 0.635, 0.5, 0.1321], ["Pt", "1b", 0.882, 0.5, 0.8826], ["Sn", "1a", 0.4977, 0, -0.0001], ["Sn", "1a", 0.7478, 0, 0.7452], ["Sn", "1a", 0.9951, 0, 0.4955], ["Sn", "1b", 0.3669, 0.5, 0.6165], ["Si", "1a", 0.2455, 0, 0.243], ["Si", "1b", 0.1203, 0.5, 0.8757], ["Si", "1b", 0.619, 0.5, 0.3671], ["Si", "1b", 0.875, 0.5, 0.1223]], "relaxed_in": "r²SCAN", "starting_structure": "a calculated one from the Open Quantum Materials Database"}, "ground_state": {"method": "r²SCAN", "program": "our DFT code", "energy_above_hull_meV_per_atom": 27, "magnetic_order": "none"}, "notes_on_the_results": {"notes": ["Charges from +2 to −4 were calculated, in a supercell of 72 atoms whose images lie 10.4 Å apart. There, at one mean-value k-point, away from Γ, VASP relaxed 19 defect structures with PBEsol, and then, with r²SCAN, the best at each charge that the defect held. A relaxation stops, often at its first step in the second functional, once it is predicted to gain under 4 meV more in the first or 8 meV in the second, and that gain is counted. One that runs out of steps may have up to 50 meV left. The size correction (after Kumagai and Oba) uses a static permittivity of 23. Of three sites it is on the one that is lowest at a charge of 0, by 0.07 and 0.17 eV in PBEsol. Its other charges were started only there, and on another site its levels may differ. Of the four sites that Si has, only three were calculated.", "VASP then ran HSE06 on seven of the defect's structures and on the perfect cell, with the atoms held. Those are the states that were stable in r²SCAN or might become so, and the hybrid hasn't tested any other charge. The valence-band top is the perfect cell's highest level, moved by r²SCAN's step from its k-point to the true top, and the gap of 1.4 eV is HSE06's by our DFT code. These values leave out spin–orbit coupling, which narrows the ground state's gap by 0.12 eV.", "As the Fermi level rises through the gap, the defect's charge goes from +2 to +1, then 0, then −1, then −2, then −3, then −4. (+2/+1) lies 0.19 eV above the valence-band top and 1.24 eV below the conduction-band bottom. (+1/0) lies 0.31 eV above the valence-band top and 1.12 eV below the conduction-band bottom. (0/−1) lies 0.63 eV above the valence-band top and 0.80 eV below the conduction-band bottom. (−1/−2) lies 0.89 eV above the valence-band top and 0.55 eV below the conduction-band bottom. (−2/−3) lies 1.04 eV above the valence-band top and 0.40 eV below the conduction-band bottom. (−3/−4) lies 1.26 eV above the valence-band top and 0.18 eV below the conduction-band bottom.", "Counting from the valence-band top, the study from r²SCAN's energies, in the same gap, has (+2/+1) at 0.22 eV; (+1/0) at 0.37 eV; (0/−1) at 0.66 eV; (−1/−2) at 0.85 eV; (−2/−3) at 1.02 eV; (−3/−4) at 1.24 eV. Not all of that study's levels are settled.", "At a charge of 0, with two unpaired electrons and 56% of the atoms' spin on three Ti, its 4 nearest Pt (at first 2.54 to 2.56 Å away) move about 0.05 Å outwards, and its 6 nearest Ti (at first 2.94 to 2.99 Å away) move by under 0.05 Å on average. At a charge of −1, with three unpaired electrons and 75% of the atoms' spin on six Ti, its 4 nearest Pt (at first 2.54 to 2.56 Å away) move about 0.1 Å outwards, and its 6 nearest Ti (at first 2.94 to 2.99 Å away) move by under 0.05 Å on average. At a charge of +1, with one unpaired electron and 44% of the atoms' spin on three Ti, its 4 nearest Pt (at first 2.54 to 2.56 Å away) move about 0.05 Å outwards, and its 6 nearest Ti (at first 2.94 to 2.99 Å away) move about 0.05 Å outwards. At a charge of −2, with two unpaired electrons and 71% of the atoms' spin on five Ti, its 4 nearest Pt (at first 2.54 to 2.56 Å away) move about 0.1 Å outwards, and its 6 nearest Ti (at first 2.94 to 2.99 Å away) move about 0.05 Å inwards. At a charge of +2, its 4 nearest Pt (at first 2.54 to 2.56 Å away) move about 0.05 Å outwards, and its 6 nearest Ti (at first 2.94 to 2.99 Å away) move about 0.05 Å outwards.", "This method has missed carriers that trap themselves on low-spin Co in its oxides, so it may miss one on Pt here, and a level near a band edge may in truth be deeper. That near the valence-band top, and at so high a charge, (+2/+1) may not lie in the gap at all, given the error of the correction for the cell's size. That near the conduction-band bottom, and at so high a charge, (−3/−4) may not lie in the gap at all, given the error of the correction for the cell's size.", "In r²SCAN another spin lay about as low at a charge of −1 and −2. The hybrid wasn't run with that spin, so such a charge may be more stable than it seems here.", "The charges +1, −2 and −3 are stable by 0.11 eV at most, which is within this method's error, so they may not all be stable.", "The remaining notes are on the crystal's structure and ground state.", "The ground state's band edges weren't searched for again with spin–orbit coupling, so its gap with that may be too wide."], "on_the_method": {"known_error": "This sort of defect wasn't checked systematically, but donors' levels deeper than 0.1 eV were 0.3 eV from measured ones on average, and anion vacancies' 0.5 eV."}}, "run_times": {"this_property": ["Our DFT code, r²SCAN single point (24 atoms, 24 k-points): 27 s on 4 vCPUs (AMD EPYC).", "Our DFT code, HSE06 single point with band energies (24 atoms, 48 k-points, bands at 1 k-point): 5.6 min on 32 vCPUs (Intel Xeon).", "Our DFT code, r²SCAN single point with band energies (24 atoms, 48 k-points, bands at 4 k-points): 14 s on 16 vCPUs (AMD EPYC).", "Our DFT code, r²SCAN DFPT Γ-point phonons, permittivity and Born charges with their ground state (24 atoms, 60 k-points, further k-points of its own for the field's response): 6.5 min on 16 vCPUs (AMD EPYC).", "pydefect, finite-size charge corrections, 28 runs: 2 to 3 s each on 4 vCPUs, summing to 67 s.", "Its runs, timed or not, include those on the perfect crystal, and the semilocal search for the defect's structures."]}}